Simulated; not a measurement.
{"formula": "CrCo6Al5", "space_group": "Cmmm", "property": "Bader charges", "method": {"name": "r²SCAN, with Bader's analysis of the density", "program": "our DFT code", "known_error": "In our tests on over 100 crystals, our DFT code's and VASP's mean charges of an element differed by 0.01 e in the median, and by about 0.3 e at most, in perchlorates, where our DFT code's match a calculation with all the electrons."}, "notes": ["Sites are numbered by element in the order of the structure's list, and are given only where an element's atoms differ by 0.05 e or more.", "A Bader charge is not an oxidation state: in a salt it's usually smaller, and in an alloy it also counts how the atoms share the space.", "Our own script averages the atoms' charges, and gives any maximum of the density on a bond between two like atoms of a non-metal or metalloid to those atoms.", "Electrons between the atoms, as in an electride, count as an atom's unless the density has a maximum there.", "The remaining notes are on the crystal's structure and ground state.", "r²SCAN puts the magnetic metals Cr, Fe and Co too low in energy beside many of their compounds, so one that has been made can seem unstable, most of all where that element is among its competing phases.", "r²SCAN can give a metal moments that are too large, or that the real one lacks, and can choose the wrong order."], "structure": {"cell": {"a": 4.045, "b": 12.133, "c": 5.581}, "sites": [["Cr", "2a", 0, 0, 0], ["Co", "4l", 0, 0.5, 0.2494], ["Co", "8n", 0, 0.1666, 0.2502], ["Al", "2d", 0, 0, 0.5], ["Al", "4i", 0, 0.3347, 0], ["Al", "4j", 0, 0.3336, 0.5]], "relaxed_in": "r²SCAN", "starting_structure": "a calculated one from the Alexandria database"}, "values": {"mean_charges_e": {"Cr": 0.68, "Co": -1.77, "Al": 1.99}, "charges_of_unlike_sites_e": {"Co1": -1.67, "Co2": -1.82}, "mean_basin_volumes_Å3": {"Cr": 10.1, "Co": 16.9, "Al": 5.1}}, "ground_state": {"method": "r²SCAN", "program": "our DFT code", "energy_above_hull_meV_per_atom": 47, "magnetic_order": "antiferromagnetic"}, "run_times": {"this_property": ["Our DFT code, r²SCAN single point with Bader charges (24 atoms, 384 k-points, spin-polarised): 86 s on 16 vCPUs (AMD EPYC)."]}}